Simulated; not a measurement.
{"formula": "VRuB2", "space_group": "Pmc2_1", "property": "plasma frequency and Fermi velocity", "method": {"name": "r²SCAN", "program": "The DFT code and BoltzTraP2 26.3.1", "known_error": "In our tests on 28 metals, its plasma frequencies missed the measured ones by 13% in the median and were mostly too high, most of all in the magnets Fe and FeSn, at 1.7 and 2.6 times the measured."}, "notes": ["BoltzTraP2 interpolated the bands from 11360 irreducible k-points. The sums over the Fermi surface are at 300 K, without spin–orbit coupling. The plasma frequency is Drude's, unscreened. All electrons are taken to have one mean free path λ, which isn't calculated. Correlations that make electrons heavier are left out.", "These are the figures of the magnetic order that is given, and can change much with that order."], "caution": "The crystal's structure or ground state is in some doubt; see the notes after the results.", "structure": {"cell": {"a": 2.912, "b": 4.325, "c": 5.932}, "sites": [["V", "2a", 0, 0.1299, 0], ["Ru", "2b", 0.5, 0.3601, 0.3598], ["B", "2a", 0, 0.3547, 0.6518], ["B", "2b", 0.5, 0.143, 0.7141]], "relaxed_in": "r²SCAN", "starting_structure": "a calculated one from the Materials Project"}, "values": {"plasma_frequency_eV": 3.03, "rms_fermi_velocity_1e5_m_per_s": 2.27, "resistivity_times_mean_free_path_1e-16_ohm_m2": 13.5, "lowest_plasma_frequency_eV": 2.57, "highest_plasma_frequency_eV": 3.37, "resistivity_times_mean_free_path_along_best_axis_1e-16_ohm_m2": 10.4, "resistivity_times_mean_free_path_along_worst_axis_1e-16_ohm_m2": 18.6}, "ground_state": {"method": "r²SCAN", "program": "dft", "energy_above_hull_meV_per_atom": 112, "magnetic_order": "antiferromagnetic", "kind_of_order_is_decided_in_this_method": false}, "notes_on_the_results": {"notes": ["The plasma frequency is 3.37 eV along a, 3.10 along b and 2.57 along c, with a root mean square of 3.03. On their own k-mesh, these sums have 0.64 states per eV and atom at the Fermi level.", "The resistivity times λ is 10.4 × 10⁻¹⁶ Ω m² along a, 13.8 along b and 18.6 along c, with a harmonic mean of 13.5.", "The remaining notes are on the crystal's structure and ground state.", "The magnetic order is undecided, since the lowest states are too close to rank with confidence. DFT often gives a metal weak moments that the real one lacks, so this one's may not be real."]}, "run_times": {"this_property": ["r²SCAN single point with band energies, 36 runs (16 atoms, 576 k-points, spin-polarised): from 39 s (bands at 96 k-points) to 2.8 min (bands at 631 k-points) on 16 vCPUs, summing to 40 min.", "BoltzTraP2, band interpolation and Boltzmann transport, 4 runs (16 atoms, 20 bands): from 6 s (96 irreducible k-points) to 17 s (1,568 irreducible k-points) on 4 vCPUs (Intel Xeon), summing to 36 s.", "BoltzTraP2, band interpolation and Boltzmann transport, 2 runs (16 atoms, 20 bands): 94 s (4,119 irreducible k-points) and 8.1 min (11,360 irreducible k-points) on 32 vCPUs (AMD EPYC).", "Together these used 16 vCPU-hours."]}}